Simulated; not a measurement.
{"material": "amorphous Zr₆₃Y₃₇ oxide", "family": "amorphous high-κ oxides", "design": {"base": "Y", "second": "Zr", "second_percent": 63, "third": null, "third_percent": 0, "fourth": null, "fourth_percent": 0, "nitrogen": 0}, "nominal_atomic_percent": {"O": 64.48, "Y": 13.14, "Zr": 22.38}, "method": "One cell of this glass, which learned potentials quenched from the melt and DFT then relaxed. One cell's values scatter about the glass's. Springs kept the hot anions from pairing. So fast a quench leaves more disorder than a real glass has, and the composition may really crystallise or unmix. VASP then calculated the cells in r²SCAN+rVV10 at one k-point, without spin. A cell counts as relaxed if no force is over 0.15 eV/Å. A learned potential proposes how the ions follow a strain or a field, and directions in which it slides are pinned. That can leave one cell's modulus a fifth too high. The moduli are Voigt's averages, an upper bound. Neighbours are counted within 1.32 times the cation's usual distance to its three nearest anions, and their means are over the cations. The mean bond length averages each kind of bond's median. The formation energy is from the elements' crystals and molecules, whose runs had their own cutoff and k-meshes, with no correction. The electrons' responses are plain r²SCAN's. The spectrum is of independent electrons on a finer mesh, with the empty bands raised by HSE06's shift. Tauc's line is fitted where α is 30,000 to 200,000 per cm, and no gap is given where it ends well below the cells' lowest transitions. The index is at 633 nm, from ε∞ in a finite field, with that spectrum's dispersion.", "check_against_measurements": {"summary": "Against measurements on dense films and bulk glasses of oxides and oxynitrides, this method's mean error, and its root-mean-square error in a change, were: density 1% low and 5% (45 cases); Young's modulus 18% low and 21% (29 cases); index 1% high and 3% (34 cases); dielectric constant κ 3% low and 37% (76 cases); Tauc gap 13% low and 23% (31 cases, and 1 with no value). Over amorphous materials of all sorts, they were 1% high and 2% for 50 bond lengths, and 1% high and 13% for 53 coordination numbers. No formation energy or thermal conductivity was compared.", "properties": {"density": {"bar": "met", "least_change_taken_as_resolved": "12%"}, "Young's modulus": {"bar": "missed, with an error in a change of 21% (23% among films), against a bar of 11% and 64% for predicting no change", "least_change_taken_as_resolved": "26%"}, "refractive index": {"bar": "missed, with an error in a change of 4.1% among films, against a bar of 3.5% and 19% for predicting no change", "least_change_taken_as_resolved": "7%"}, "dielectric constant κ": {"bar": "missed, with an error in a change of 37% (45% among films), against a bar of 15% and 90% for predicting no change", "least_change_taken_as_resolved": "57%"}, "Tauc gap": {"bar": "missed, with an error in a change of 23%, against a bar of 9% and 39% for predicting no change", "least_change_taken_as_resolved": "26%"}, "mean bond length": {"bar": "missed, with an error in a change of 2.7% among films, against a bar of 2% and 22% for predicting no change", "least_change_taken_as_resolved": "4%"}, "mean coordination number": {"bar": "missed, with an error in a change of 13% (15% among films), against a bar of 10% and 69% for predicting no change", "least_change_taken_as_resolved": "17%"}}}, "known_limit": "In the comparison with measurements, five of nine films with much La or Zr had a calculated κ of 1.6 to 1.8 times the measured one, though two of LaLuO₃ had a third too little. So a rise in κ that comes from adding either may not be real.", "atoms_in_the_cell": {"O": 62, "Y": 12, "Zr": 22}, "density_g_per_cm3": 5.705, "youngs_modulus_gpa": 158.378, "mean_coordination": 6.941, "mean_bond_length_angstrom": 2.223, "formation_energy_ev_per_atom": -3.772, "static_dielectric_constant": 26.724, "refractive_index": 2.169, "tauc_gap_ev": 5.287, "bulk_modulus_gpa": 134.975, "shear_modulus_gpa": 60.708, "electronic_dielectric_constant": 4.55, "hse06_gap_between_levels_at_gamma_ev": 5.286, "failures": [], "structure_from_the_learned_potential": {"cubic_cell_side_angstrom": 10.728, "positions_angstrom": {"O": [[6.11, 5.928, 0.058], [4.009, 1.744, 1.519], [5.947, 6.307, 7.576], [6.744, 2.972, 6.009], [8.941, 6.552, 3.203], [7.247, 4.241, 8.946], [1.057, 1.493, 6.28], [9.548, 3.075, 7.024], [0.926, 9.831, 8.237], [10.499, 8.97, 2.48], [1.081, 4.85, 5.253], [9.828, 9.984, 6.062], [0.931, 6.124, 1.567], [9.798, 3.736, 3.442], [6.618, 8.34, 9.295], [10.435, 4.195, 9.589], [6.224, 10.362, 7.668], [8.346, 9.852, 0.645], [5.684, 0.605, 4.064], [3.735, 6.747, 1.904], [9.186, 6.899, 8.557], [4.58, 3.908, 7.269], [3.551, 6.396, 6.224], [2.463, 9.599, 5.656], [7.223, 3.514, 3.454], [3.198, 1.935, 3.881], [2.927, 1.648, 8.69], [1.901, 7.152, 3.984], [0.567, 8.471, 10.589], [10.363, 1.338, 2.154], [8.889, 1.302, 5.028], [10.717, 1.639, 8.981], [6.765, 1.492, 1.926], [8.594, 1.598, 10.588], [5.025, 4.222, 1.866], [4.073, 7.398, 8.916], [2.259, 6.154, 10.059], [2.025, 4.028, 2.792], [9.129, 10.002, 8.732], [8.002, 9.611, 3.556], [1.723, 0.667, 0.41], [5.767, 1.529, 9.658], [7.965, 1.401, 8.029], [3.154, 9.017, 0.262], [2.047, 4.341, 7.806], [4.4, 9.318, 2.94], [6.266, 6.327, 4.404], [3.955, 4.257, 10.023], [5.196, 8.93, 5.562], [8.678, 6.729, 0.424], [3.665, 9.73, 8.392], [1.879, 10.618, 3.124], [1.078, 7.287, 7.867], [10.228, 7.313, 5.731], [6.653, 7.975, 2.015], [3.924, 1.148, 6.188], [1.769, 3.326, 0.478], [4.571, 4.059, 4.614], [5.717, 10.085, 0.392], [8.012, 3.973, 0.868], [8.069, 5.211, 5.908], [7.771, 8.347, 6.475]], "Y": [[5.571, 1.872, 7.519], [10.68, 6.277, 10.19], [5.907, 3.486, 10.681], [10.416, 10.72, 10.607], [4.323, 7.347, 4.134], [1.831, 8.379, 1.956], [7.289, 10.309, 5.57], [2.757, 3.272, 5.725], [10.446, 10.581, 3.906], [5.083, 7.906, 0.384], [3.84, 0.437, 10.433], [7.038, 5.562, 2.175]], "Zr": [[3.671, 5.434, 8.399], [8.556, 2.45, 1.972], [5.342, 8.483, 7.554], [8.864, 3.059, 9.113], [7.342, 6.381, 9.227], [3.628, 10.649, 4.374], [8.291, 6.979, 5.1], [8.636, 3.306, 5.213], [9.913, 1.001, 7.149], [5.182, 2.651, 3.181], [2.38, 0.185, 7.216], [7.288, 10.636, 9.598], [0.484, 5.183, 3.294], [8.76, 8.225, 1.77], [2.215, 8.389, 9.283], [1.496, 3.012, 9.271], [1.537, 6.67, 5.911], [9.974, 8.484, 7.536], [2.939, 5.051, 1.054], [1.97, 1.832, 2.05], [5.918, 4.846, 5.96], [6.32, 10.178, 2.371]]}}, "structure_relaxed_by_dft": {"cubic_cell_side_angstrom": 10.578, "positions_angstrom": {"O": [[5.88, 5.786, 10.562], [4.014, 1.921, 1.391], [5.817, 6.215, 7.421], [6.768, 2.876, 5.853], [8.927, 6.377, 3.125], [7.038, 4.128, 8.713], [1.086, 1.584, 6.108], [9.396, 3.127, 6.968], [0.928, 9.715, 8.099], [10.405, 8.797, 2.686], [0.597, 4.518, 5.23], [9.585, 9.914, 6.061], [0.923, 6.09, 1.507], [9.685, 3.651, 3.178], [6.542, 8.223, 9.218], [10.301, 4.117, 9.421], [6.139, 10.265, 7.53], [8.219, 9.779, 0.923], [5.716, 0.514, 4.032], [3.611, 6.686, 1.966], [9.025, 6.749, 8.401], [4.524, 3.842, 7.127], [3.277, 6.108, 6.171], [2.03, 9.73, 5.315], [7.185, 3.512, 3.367], [3.23, 1.868, 3.783], [2.973, 1.714, 8.422], [1.678, 6.779, 4.097], [0.469, 8.399, 10.562], [10.372, 1.266, 2.12], [8.945, 1.369, 4.834], [0.024, 1.637, 8.855], [6.687, 1.44, 1.934], [8.54, 1.481, 10.47], [4.982, 4.248, 1.876], [4.024, 7.355, 8.712], [2.339, 6.165, 9.961], [2.086, 4.026, 2.91], [8.996, 9.746, 8.827], [7.821, 9.113, 3.75], [1.753, 1.01, 0.164], [5.739, 1.486, 9.528], [7.914, 1.337, 7.913], [3.069, 8.976, 0.272], [1.922, 4.394, 7.666], [4.465, 9.057, 2.855], [6.153, 6.31, 4.328], [3.695, 4.022, 9.853], [4.607, 8.749, 5.536], [8.565, 6.508, 0.366], [3.616, 9.662, 8.276], [2.045, 10.444, 2.79], [0.951, 7.145, 7.91], [10.0, 7.268, 5.714], [6.697, 7.761, 1.872], [3.948, 1.076, 6.027], [1.526, 3.483, 0.618], [4.556, 4.053, 4.515], [5.644, 9.93, 0.412], [7.89, 3.815, 0.699], [8.009, 5.249, 5.71], [7.458, 8.291, 6.443]], "Y": [[5.522, 1.887, 7.406], [0.008, 6.156, 9.973], [5.716, 3.407, 10.542], [10.333, 0.051, 10.531], [4.068, 7.017, 4.175], [1.807, 8.22, 1.943], [7.346, 10.388, 5.537], [2.72, 3.256, 5.565], [0.102, 10.421, 4.055], [4.98, 7.789, 0.42], [3.833, 0.479, 10.256], [7.0, 5.461, 2.074]], "Zr": [[3.649, 5.374, 8.242], [8.502, 2.358, 1.931], [5.328, 8.395, 7.389], [8.696, 3.017, 9.056], [7.213, 6.251, 9.067], [3.659, 10.396, 4.235], [8.081, 7.135, 4.899], [8.705, 3.411, 5.073], [9.865, 1.141, 7.034], [5.183, 2.593, 3.132], [2.405, 0.221, 7.054], [7.192, 10.436, 9.516], [0.417, 5.2, 3.216], [8.81, 8.023, 1.697], [2.2, 8.316, 9.154], [1.562, 2.975, 9.254], [1.217, 6.205, 6.067], [9.794, 8.407, 7.503], [2.932, 4.963, 1.099], [1.942, 1.911, 2.024], [5.952, 4.752, 5.845], [6.376, 9.911, 2.356]]}}, "run_times": ["melt and quench on the learned potential PET-MAD-S 1.6 (with VASP's single points, to correct its pressure), 6 runs (96 to 104 atoms): 6,160 to 12,241 s each on 4 vCPUs (AMD EPYC).", "r²SCAN+rVV10 relaxation in VASP, 6 runs (96 to 104 atoms): 236 to 1,104 s each on 16 vCPUs (AMD EPYC, Intel Xeon).", "r²SCAN response to a field in VASP, 4 runs (96 to 104 atoms): 1,130 to 1,966 s each on 16 vCPUs (AMD EPYC, Intel Xeon).", "r²SCAN+rVV10 force constants in VASP, 4 runs (96 to 104 atoms): 415 to 755 s each on 16 vCPUs (AMD EPYC, Intel Xeon).", "r²SCAN+rVV10 elastic constants in VASP, with no result: 989 s on 16 vCPUs (AMD EPYC).", "HSE06 levels in VASP, 4 runs (96 to 104 atoms): 191 to 276 s each on 16 vCPUs (AMD EPYC, Intel Xeon).", "r²SCAN optical spectrum in VASP, 4 runs (96 to 104 atoms): 587 to 1,129 s each on 16 vCPUs (AMD EPYC, Intel Xeon).", "r²SCAN+rVV10 elastic constants in VASP, 5 runs (96 to 104 atoms): 624 to 1,290 s each on 16 vCPUs (AMD EPYC, Intel Xeon)."]}